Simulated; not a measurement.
{"formula": "Rb2TaI8", "space_group": "C2/m", "property": "electric field gradients and quadrupole couplings", "method": {"name": "r²SCAN+rVV10", "program": "dft", "known_error": "In our tests on 74 crystals, 83 quadrupole couplings of various elements lay typically 10% from the measured ones, and within 25% four times in five, though small ones can be far off."}, "notes": ["The gradients are for atoms at rest. Vzz is the tensor's principal value of largest size. A coupling is the size of eQVzz/h, for the isotope's tabulated quadrupole moment Q (Stone, IAEA, INDC(NDS)-0833, 2021). A site's number counts its element's sites in the structure's order.", "Spin–orbit coupling is left out, which can move the gradients at and beside Ta and I. In our tests it moved some heavy elements' by next to nothing, and Bi's in Bi₂Se₃ by over half."], "caution": "Some of these results are doubtful; see the notes after them.", "structure": {"cell": {"a": 14.889, "b": 11.598, "c": 6.579, "beta": 105.86}, "sites": [["Rb", "4i", 0.2852, 0, 0.9092], ["Ta", "2a", 0, 0, 0], ["I", "4i", 0.1632, 0, 0.331], ["I", "4i", 0.4913, 0, 0.7387], ["I", "8j", 0.0735, 0.1693, 0.8011]], "relaxed_in": "r²SCAN+rVV10", "starting_structure": "a calculated one from the Alexandria database"}, "values": {"sites": {"Rb": {"Vzz_1e21_V_per_m2": -4.5, "asymmetry": 0.75, "isotope": "87Rb", "quadrupole_coupling_size_MHz": 14.5, "highest_NQR_line_MHz": 7.91}, "Ta": {"Vzz_1e21_V_per_m2": 8.5, "asymmetry": 0.16, "isotope": "181Ta", "quadrupole_coupling_size_MHz": 652, "highest_NQR_line_MHz": 139}, "I1": {"Vzz_1e21_V_per_m2": 36.3, "asymmetry": 0.16, "Vzz_axis": "towards a neighbouring Ta", "isotope": "127I", "quadrupole_coupling_size_MHz": 603, "highest_NQR_line_MHz": 180}, "I2": {"Vzz_1e21_V_per_m2": 72.3, "asymmetry": 0.16, "Vzz_axis": "along c (towards a neighbouring I)", "isotope": "127I", "quadrupole_coupling_size_MHz": 1203, "highest_NQR_line_MHz": 359}, "I3": {"Vzz_1e21_V_per_m2": 30.9, "asymmetry": 0.21, "Vzz_axis": "towards a neighbouring Ta", "isotope": "127I", "quadrupole_coupling_size_MHz": 514, "highest_NQR_line_MHz": 153}}}, "ground_state": {"method": "r²SCAN+rVV10", "program": "dft", "energy_above_hull_meV_per_atom": 120, "magnetic_order": "none"}, "notes_on_the_results": {"notes": ["By Löwdin's projections, I1's p orbital along the axis of Vzz holds 1.62 electrons, and the two across it 1.86 each on average; I2's p orbital along the axis of Vzz holds 1.46 electrons, and the two across it 1.95 each on average; I3's p orbital along the axis of Vzz holds 1.62 electrons, and the two across it 1.82 each on average. These counts move charge from anions to cations, so they compare only between sites with like neighbours, and to about 0.03 electron. In our tests such counts followed large changes of a gradient, but not always those of about 10%.", "At Rb and Ta, a coarser mesh of k-points may change the gradient by up to a quarter, or by 0.04 × 10²¹ V/m² where it is small.", "The remaining notes are on the crystal's structure and ground state.", "In our runs, under 1% of the halogen-rich crystals that began from a measured structure were metals without moments. So the real crystal may distort, split its valences or take moments, and have a gap, though HSE06 seldom opened one in such a metal's own structure."]}, "run_times": {"this_property": ["r²SCAN+rVV10 single point with electric field gradients, 2 runs (11 atoms): 33 s (196 k-points) and 50 s (384 k-points) on 16 vCPUs (Intel Xeon).", "r²SCAN+rVV10 single point (11 atoms, 196 k-points): 53 s on 16 vCPUs (Intel Xeon).", "Together these used 36 vCPU-minutes."]}}